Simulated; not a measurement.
{"formula": "AlSe", "space_group": "P6_3/mmc", "property": "phonon spectrum", "method": {"name": "harmonic phonons by finite displacements in r²SCAN+rVV10", "program": "The DFT code for the forces and phonopy 4.13 for the interpolation, with our own scripts for the force constants and sums", "known_error": "In our tests of r²SCAN on insulators without moments, the highest optical frequency at Γ, without any longitudinal shift, was typically 1.3% from the measured one (91 crystals) and the entropy at 298 K 1.2% (62), with nine in ten within about 6 and 4%, but one soft polar mode was 30% too low."}, "notes": ["The force constants are from frozen waves at 4 distinct wavevectors, on a superlattice that is at least 7 Å across.", "The LO–TO splitting is from Born charges and ε∞ found by perturbation theory with r²SCAN.", "The sums over the modes are given whether or not the crystal survives to each temperature, and leave out anharmonicity and thermal expansion.", "An instability between the calculated wavevectors could be missed, as could a weak one to a uniform strain.", "The Debye temperature is that of a Debye spectrum with the same mean frequency, and can lie far from the usual one, which rests on the sound waves.", "The dispersion's lines are in the reciprocal axes of the conventional cell, and run from Γ up to the wave that doubles the primitive cell. A point with * is interpolated, which is least sure for the lowest branches, and can make a real mode imaginary. At ζ = 0 the longitudinal modes have their shift for that direction. On a superlattice under 10 Å across, a low mode with * can be off by half or more, as one was in our test of HfVGe.", "The remaining notes are on the crystal's structure and ground state.", "The gap in r²SCAN+rVV10 is typically 20 to 30% too narrow, by our tests."], "caution": "Some of these results are doubtful; see the notes after them.", "values": {"has_imaginary_modes": false, "highest_frequency_cm-1": 461, "optical_frequencies_at_gamma_cm-1": [20, 20, 42, 63, 63, 65, 65, 129, 135, 298, 298, 298, 298, 301, 301, 301, 301, 321, 333, 461, 461], "frequencies_at_zone_boundary_cm-1": {"A": [14, 14, 14, 14, 29, 29, 64, 64, 64, 64, 132, 132, 298, 298, 298, 298, 301, 301, 301, 301, 334, 334, 461, 461], "M": [73, 78, 80, 82, 98, 101, 109, 111, 135, 138, 177, 178, 267, 268, 288, 289, 289, 290, 339, 342, 365, 372, 433, 434], "L": [76, 76, 81, 81, 99, 99, 110, 110, 137, 137, 178, 178, 268, 268, 288, 288, 290, 290, 340, 340, 368, 368, 433, 433]}, "dispersion_cm-1": {"(ζ, 0, 0)": {"ζ = 0": [0, 0, 0, 20, 20, 42, 63, 63, 65, 65, 129, 135, 298, 298, 298, 301, 301, 301, 301, 321, 333, 349, 461, 461], "ζ = 1/8*": [25, 30, 36, 47, 60, 63, 71, 74, 90, 94, 129, 134, 297, 297, 299, 300, 308, 309, 317, 319, 330, 348, 456, 457], "ζ = 1/4*": [52, 56, 60, 61, 83, 88, 91, 91, 126, 133, 143, 145, 290, 291, 293, 294, 295, 296, 336, 340, 345, 346, 446, 446], "ζ = 3/8*": [74, 76, 78, 81, 83, 84, 103, 105, 140, 145, 167, 169, 273, 273, 290, 290, 291, 292, 340, 342, 358, 365, 436, 437], "ζ = 1/2": [73, 78, 80, 82, 98, 101, 109, 111, 135, 138, 177, 178, 267, 268, 288, 289, 289, 290, 339, 342, 365, 372, 433, 434]}, "(ζ, ζ, 0)": {"ζ = 0": [0, 0, 0, 20, 20, 42, 63, 63, 65, 65, 129, 135, 298, 298, 298, 301, 301, 301, 301, 321, 333, 349, 461, 461], "ζ = 1/6*": [58, 65, 69, 77, 83, 87, 105, 108, 126, 132, 147, 148, 280, 281, 296, 296, 305, 306, 336, 342, 342, 344, 442, 443], "ζ = 1/4*": [49, 56, 82, 83, 115, 117, 121, 125, 142, 144, 162, 163, 268, 268, 302, 302, 311, 311, 331, 331, 346, 348, 432, 432], "ζ = 1/3*": [33, 33, 91, 91, 111, 111, 135, 135, 159, 160, 161, 161, 266, 266, 312, 313, 320, 320, 325, 330, 332, 332, 429, 429], "ζ = 1/2": [73, 78, 80, 82, 98, 101, 109, 111, 135, 138, 177, 178, 267, 268, 288, 289, 289, 290, 339, 342, 365, 372, 433, 434]}, "(0, 0, ζ)": {"ζ = 0": [0, 0, 0, 20, 20, 42, 63, 63, 65, 65, 129, 135, 298, 298, 298, 298, 301, 301, 301, 301, 333, 334, 461, 461], "ζ = 1/8*": [4, 4, 8, 20, 20, 41, 63, 63, 65, 65, 129, 135, 298, 298, 298, 298, 301, 301, 301, 301, 333, 334, 461, 461], "ζ = 1/4*": [8, 8, 15, 19, 19, 38, 63, 63, 65, 65, 130, 134, 298, 298, 298, 298, 301, 301, 301, 301, 333, 334, 461, 461], "ζ = 3/8*": [11, 11, 17, 17, 22, 34, 64, 64, 65, 65, 131, 133, 298, 298, 298, 298, 301, 301, 301, 301, 334, 334, 461, 461], "ζ = 1/2": [14, 14, 14, 14, 29, 29, 64, 64, 64, 64, 132, 132, 298, 298, 298, 298, 301, 301, 301, 301, 334, 334, 461, 461]}}, "density_of_states": {"bin_width_cm-1": 25, "percent_of_modes": [0, 4, 10, 12, 9, 9, 6, 0, 0, 0, 5, 14, 8, 12, 4, 0, 0, 7, 1]}, "mean_frequency_cm-1": 218, "mean_frequency_by_element_cm-1": {"Al": 291, "Se": 144}, "debye_temperature_of_the_mean_frequency_K": 418, "widest_gap_cm-1": 88, "branch_groups": [{"branches": 12, "range_cm-1": [0, 178], "kinetic_energy_percent": {"Se": 81, "Al": 19}}, {"branches": 10, "range_cm-1": [266, 372], "kinetic_energy_percent": {"Al": 78, "Se": 22}}, {"branches": 2, "range_cm-1": [429, 461], "kinetic_energy_percent": {"Al": 95}}], "zero_point_energy_meV_per_atom": 40.5, "vibrational_free_energy_meV_per_atom": {"50 K": 40, "100 K": 36, "200 K": 19, "298 K": -8, "600 K": -131, "1000 K": -353}, "vibrational_entropy_J_per_K_mol_atoms": {"50 K": 3.9, "100 K": 10.5, "200 K": 21.9, "298 K": 30.4, "600 K": 46.8, "1000 K": 59.3}, "isochoric_heat_capacity_J_per_K_mol_atoms": {"50 K": 6.7, "100 K": 12.9, "200 K": 19.8, "298 K": 22.3, "600 K": 24.2, "1000 K": 24.7}, "isochoric_specific_heat_at_298_K_J_per_g_K": 0.42, "mean_on_site_force_constant_N_per_m": {"Al": 154, "Se": 134}, "rms_displacement_along_one_axis_at_298_K_Å": {"Al": 0.116, "Se": 0.114}, "rms_displacement_along_one_axis_at_0_K_Å": {"Al": 0.055, "Se": 0.046}, "rms_displacement_by_axis_at_298_K_Å": {"Al": {"c": 0.119, "perpendicular to c": 0.115}, "Se": {"c": 0.135, "perpendicular to c": 0.103}}}, "structure": {"cell": {"a": 3.746, "c": 16.481}, "sites": [["Al", "4f", "1/3", "2/3", 0.1718], ["Se", "4f", "1/3", "2/3", 0.6023]], "relaxed_in": "r²SCAN+rVV10", "starting_structure": "a calculated one from the Alexandria database"}, "ground_state": {"method": "r²SCAN+rVV10", "program": "dft", "energy_above_hull_meV_per_atom": 11, "magnetic_order": "none"}, "notes_on_the_results": {"notes": ["The optical frequencies at Γ are without the shift of the longitudinal modes, which takes none above the highest.", "The zone's boundary is listed only where a wave doubles the cell. The softest mode there has 74% of its kinetic energy on Se and 26% on Al, and moves the atoms mostly perpendicular to c.", "The displacements are rough, since they rest on long waves that slide layers, chains or molecules past one another."]}, "run_times": {"this_property": ["r²SCAN+rVV10 single point (8 atoms, 200 k-points): 11 s on 4 vCPUs (AMD EPYC).", "r²SCAN+rVV10 single point, 15 runs: from 9 s (8 atoms, 200 k-points) to 25 s (16 atoms, 100 k-points) on 16 vCPUs, summing to 4.3 min.", "r²SCAN DFPT permittivity and Born charges with their ground state (8 atoms, 98 k-points, further k-points of its own for the field's response): 42 s on 4 vCPUs (AMD EPYC).", "phonopy, phonon spectrum and thermal properties from given force constants (8 atoms): 2 s on 4 vCPUs (Intel Xeon).", "phonopy, phonon density of states from given force constants (8 atoms): 1 s on 4 vCPUs (Intel Xeon).", "phonopy, phonon dispersion from given force constants (8 atoms): 1 s on 4 vCPUs (Intel Xeon).", "Together these used 73 vCPU-minutes."]}}